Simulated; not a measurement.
{"formula": "Cu3NbTe4", "space_group": "P-43m", "property": "Raman spectrum", "method": {"name": "harmonic modes at Γ, from force constants by displacements in r²SCAN+rVV10, and Born charges and Raman tensors by perturbation theory in r²SCAN, with Placzek's formula for a powder's areas at 532 nm and 300 K, off resonance", "program": "The DFT code, with our own scripts for the modes, their symmetries and their areas", "known_error": "In our tests on 40 insulators, half of 110 measured Raman lines were met within 1.4%, and nine in ten within 7%; the line of largest area was the one that is measured strongest in 8 of 10 crystals (whose spectra we took from memory), and no efficiency was set against a measured one."}, "notes": ["Strongest means of largest area. Widths aren't calculated, and a narrow line may stand taller.", "Only a few kinds of bond are examined in naming a mode's motion, so it may also stretch others.", "Polar modes are given at their transverse frequencies, with only the Raman area that is scattered within about 15 cm⁻¹ of those. Their longitudinal and oblique waves scatter at other frequencies, and are left out of the lines, the total and the shares.", "The values leave out spin–orbit coupling.", "The remaining notes are on the crystal's structure and ground state.", "r²SCAN+rVV10 puts Cu's and Ag's filled d levels too high, so such a compound's gap is typically 0.6 to 1.1 eV too narrow, and can close."], "caution": "Some of these results are doubtful; see the notes after them.", "values": {"lines_allowed_by_symmetry": 6, "strongest_line_cm-1": 178, "strongest_line_percent_of_area": 62, "strongest_line_efficiency_1e-9_per_cm_per_sr": 13000, "total_efficiency_1e-9_per_cm_per_sr": 21000, "lines": [{"frequency_cm-1": 102, "symmetry": "T2", "area_percent_of_strongest": 22, "kinetic_energy_and_motion": "Te 76%"}, {"frequency_cm-1": 134, "symmetry": "E", "area_percent_of_strongest": 32, "kinetic_energy_and_motion": "Te 100%"}, {"frequency_cm-1": 144, "symmetry": "T2", "area_percent_of_strongest": 6, "kinetic_energy_and_motion": "Cu 87%; stretches Cu–Te"}, {"frequency_cm-1": 173, "symmetry": "T2", "area_percent_of_strongest": 1, "kinetic_energy_and_motion": "Cu 71%, Te 28%; stretches Cu–Te"}, {"frequency_cm-1": 178, "symmetry": "A1", "area_percent_of_strongest": 100, "kinetic_energy_and_motion": "Te 100%"}, {"frequency_cm-1": 264, "symmetry": "T2", "area_percent_of_strongest": "<1", "kinetic_energy_and_motion": "Nb 64%, Te 30%; stretches Nb–Te"}], "optical_modes_by_where_symmetry_allows_them": {"Raman": "A1 + E", "Raman and infrared": "4T2", "neither Raman nor infrared": "2T1"}, "mean_electronic_permittivity": 9.4}, "structure": {"cell": {"a": 5.906}, "sites": [["Cu", "3c", 0, 0.5, 0.5], ["Nb", "1b", 0.5, 0.5, 0.5], ["Te", "4e", 0.2408, 0.2408, 0.2408]], "relaxed_in": "r²SCAN+rVV10", "starting_structure": "a calculated one from the Materials Project"}, "ground_state": {"method": "r²SCAN+rVV10", "program": "dft", "energy_above_hull_meV_per_atom": 0, "magnetic_order": "none"}, "notes_on_the_results": {"notes": ["In the vibration at 178 cm⁻¹, with the largest move of an atom taken as 0.1 Å, the first-order changes of length include +0.04 Å for Cu–Te (2.59 Å long) and +0.10 Å for Nb–Te (2.65 Å long).", "With a least direct gap of only 1.55 eV in r²SCAN+rVV10, the Raman strengths are rough, and in our test a gap of 1.2 eV gave ZnO the wrong strongest line. They grow fast as a gap narrows, so any error in the gap shows in them, and a laser of 2.33 eV that is near the real gap, or above it, gives other strengths, by resonance.", "A separate calculation of its harmonic spectrum, by frozen waves, found no imaginary mode at its own wavevectors."]}, "run_times": {"this_property": ["r²SCAN+rVV10 finite-difference Γ-point phonons with their ground state (8 atoms, 5×5×5 k-mesh): 33 s on 16 vCPUs (AMD EPYC).", "r²SCAN DFPT permittivity and Born charges with their ground state (8 atoms, 5×5×5 k-mesh, further k-points of its own for the field's response): 46 s on 4 vCPUs (AMD EPYC).", "r²SCAN DFPT Raman tensors and χ⁽²⁾ with their ground state (8 atoms, 4×4×4 k-mesh, 7×7×7 k-mesh for the density and further k-points of its own for the field's response): 54 s on 16 vCPUs (AMD EPYC).", "Together these used 26 vCPU-minutes."]}}